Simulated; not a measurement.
{"formula": "BaSnSiS4", "space_group": "P2_1/m", "property": "dielectric response", "method": {"name": "r²SCAN perturbation theory for the field, and r²SCAN+rVV10 finite displacements for the vibrations, at 0 K", "program": "dft", "known_error": "In our tests against measurements, in r²SCAN, electronic permittivities of main-group and closed-shell compounds were typically 4% too high (65 crystals)."}, "notes": ["The indices and the reflectance, at normal incidence, hold well below the gap and above the vibrations, and the polarisability is by Clausius and Mossotti's relation. A single permittivity is a mean over directions, and the single index and the reflectance follow from the mean electronic permittivity. The principal indices are listed lowest first, and the birefringence is their spread.", "Tensors have x along a and y in the plane of a and b, and a Born tensor is that of the atom at its site's listed position, with a row for each direction of the field. An element's sites are numbered in the structure's order.", "The listed frequencies are harmonic, at Γ and transverse, with each degenerate set given once, and a negative one is imaginary. Stability away from Γ wasn't calculated.", "The values leave out spin–orbit coupling.", "The remaining notes are on the crystal's structure and ground state.", "The gap in r²SCAN+rVV10 is typically 20 to 30% too narrow, by our tests."], "caution": "Some of these results are doubtful; see the notes after them.", "values": {"static_permittivity": null, "electronic_permittivity": 5.95, "ionic_permittivity": null, "refractive_index": 2.44, "principal_refractive_indices": [2.39, 2.456, 2.47], "birefringence": 0.079, "reflectance_below_the_gap": 0.175, "electronic_polarisability_Å3_per_formula_unit": 26.0, "static_permittivity_tensor": null, "electronic_permittivity_tensor": [[5.92, 0, 0.15], [0, 6.1, 0], [0.15, 0, 5.82]], "born_charges_e": [{"site": "Ba", "mean": 3.01, "tensor": [[2.55, 0, -0.02], [0, 2.67, 0], [-0.28, 0, 3.8]]}, {"site": "Sn", "mean": 3.22, "tensor": [[3.16, 0, 0.24], [0, 3.13, 0], [0.59, 0, 3.36]]}, {"site": "Si", "mean": 2.55, "tensor": [[2.63, 0, 0.17], [0, 3.26, 0], [-0.34, 0, 1.77]]}, {"site": "S1", "mean": -2.15, "tensor": [[-2.34, 0, 0.42], [0, -1.66, 0], [0.49, 0, -2.45]]}, {"site": "S2", "mean": -2.23, "tensor": [[-2.74, 0, -0.31], [0, -1.72, 0], [-0.39, 0, -2.24]]}, {"site": "S3", "mean": -2.2, "tensor": [[-1.64, -0.1, -0.25], [-0.2, -2.84, 0.59], [-0.03, 0.32, -2.12]]}], "infrared_active_frequencies_cm-1": [-22, 64, 65, 105, 111, 117, 132, 147, 165, 191, 220, 225, 250, 286, 413, 511, 527, 546], "permittivity_that_each_adds": null, "other_optical_frequencies_cm-1": [30, 44, 62, 72, 80, 93, 109, 110, 125, 142, 157, 167, 196, 211, 225, 249, 290, 408, 509, 526, 537], "highest_polar_longitudinal_frequency_cm-1": 569}, "structure": {"cell": {"a": 6.291, "b": 6.634, "c": 9.07, "beta": 112.49}, "sites": [["Ba", "2e", 0.1706, 0.25, 0.4129], ["Sn", "2e", 0.3008, 0.25, 1.0103], ["Si", "2e", 0.7104, 0.25, 0.7886], ["S", "2e", 0.9416, 0.25, 0.6711], ["S", "2e", 0.8967, 0.25, 0.0423], ["S", "4f", 0.5007, 0.0086, 0.2766]], "relaxed_in": "r²SCAN+rVV10", "starting_structure": "a calculated one from the Alexandria database"}, "ground_state": {"method": "r²SCAN+rVV10", "program": "dft", "energy_above_hull_meV_per_atom": 21, "magnetic_order": "none"}, "notes_on_the_results": {"notes": ["The static permittivity is too unsure to count as a result. A vibration at Γ is imaginary, at 22i cm⁻¹, so in r²SCAN+rVV10 the crystal would distort, unless zero-point motion or heat holds it. The ions' response holds only at a minimum. Moving the atoms along the vibration at 22i cm⁻¹ would lower the space group to P2_1. From the electrons and the real vibrations alone, the static permittivity would be 12.8 along b, and from 11.5 to 18.2 in the plane of a and c, with a mean of 14.2. That leaves out a polar vibration that came out imaginary or at zero, so a real crystal's value may be far higher for a field along that vibration's dipole.", "The lowest optical vibration's kinetic energy is 57% S and 41% Sn, and the highest one's 63% Si and 37% S.", "By site, the lowest vibration's kinetic energy is 51% S2 and 41% Sn.", "The structure's symmetry forbids piezoelectricity."]}, "run_times": {"this_property": ["r²SCAN+rVV10 finite-difference Γ-point phonons with their ground state (14 atoms, 54 k-points): 1.8 min on 16 vCPUs (AMD EPYC).", "r²SCAN DFPT permittivity and Born charges with their ground state (14 atoms, 54 k-points, further k-points of its own for the field's response): 44 s on 16 vCPUs (AMD EPYC).", "Together these used 41 vCPU-minutes."]}}